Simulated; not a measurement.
{"formula": "Cr3Si", "space_group": "Pm-3n", "property": "orbital make-up of the electronic states", "method": {"name": "r²SCAN, with Löwdin's projections of the states", "program": "our DFT code", "known_error": "In our tests on 61 crystals, our DFT code and VASP agreed within 0.05 eV on a centre and 1 point on a share nine times in ten, but another choice of orbitals often changes a share by 10 to 60% of itself, and typically moves a centre by 0.1 eV, or by 0.3 for an early metal's d and 0.7 for a metal's p."}, "notes": ["Our DFT code projects the states on free atoms' orbitals, made orthogonal by Löwdin's method, and our own script averages over energy, so counts and shares are approximate.", "A shell's centre is the mean energy of the middle 80% of its filled states, over all its element's atoms, and its marks are the means around their 10% and 90% points. Its count includes its share of the bonds, so a formally empty shell has one too.", "Energies are from the Fermi level, and states are counted down to −17 eV. A shell may have gaps between its marks, so its centre is a mean and needn't be a level. Weight in a distant band can pull a mark far out, and the centre too.", "Densities of states are of both spins, and are converged to about 5%, except beside narrow peaks and in dips. Those at the Fermi level are averaged over about 0.1 eV, so beside a steep edge they take in its tail.", "The rest of the states lies in shells that aren't named, such as most elements' outer s, or in no orbital, as between the atoms. Most metals' empty p shells aren't projected on, so their neighbours' counts and shares take in part of that weight.", "The remaining notes are on the crystal's structure and ground state.", "r²SCAN can give a metal moments that are too large, or that the real one lacks, and can choose the wrong order."], "caution": "The crystal's structure or ground state is in some doubt; see the notes after the results.", "values": {"filled_shells": {"Cr 3d": {"electrons_per_atom": 5.3, "centre_eV": -2.48, "lower_mark_eV": -4.9, "upper_mark_eV": -0.8}, "Si 3p": {"electrons_per_atom": 3.0, "centre_eV": -4.46, "lower_mark_eV": -6.3, "upper_mark_eV": -1.9}}, "states_at_the_fermi_level_per_eV_per_atom": 0.58, "mean_states_per_eV_per_atom_in_ranges_from_the_fermi_level": {"−1.5 to 0 eV": 0.8, "−0.3 to 0 eV": 0.55, "0 to 0.3 eV": 0.61, "0 to 1.5 eV": 1.03}, "shares_at_the_fermi_level_percent": {"Cr 3d": 90, "Si 3p": 4, "the rest": 6}, "states_at_the_fermi_level_per_eV_per_atom_of_its_element": {"Cr 3d": 0.69, "Si 3p": 0.095}}, "structure": {"cell": {"a": 4.509}, "sites": [["Cr", "6c", 0.25, 0, 0.5], ["Si", "2a", 0, 0, 0]], "relaxed_in": "r²SCAN", "starting_structure": "a measured one from the Crystallography Open Database"}, "ground_state": {"method": "r²SCAN", "program": "our DFT code", "energy_above_hull_meV_per_atom": 0, "magnetic_order": "antiferromagnetic"}, "notes_on_the_results": {"notes": ["Within 1.5 eV of the Fermi level the density of states, per eV and atom and averaged over about 0.1 eV, is highest (1.68) at the upper end of that range. Within 1.5 eV of the Fermi level it is lowest (0.51) at −0.30 eV.", "The remaining notes are on the crystal's structure and ground state.", "Learned potentials relaxed some other structures of this formula and put them higher, and DFT didn't calculate them, so one may still be lower.", "In its magnetic order, a distortion strains the crystal by up to 0.4%, which is averaged out in the structure that is given."]}, "run_times": {"this_property": ["Our DFT code, r²SCAN single point with density of states (8 atoms, 8×8×8 k-mesh, 15×15×15 k-mesh for the density of states, spin-polarised): 71 s on 16 vCPUs (AMD EPYC)."]}}